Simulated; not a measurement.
{"reaction": "Li(iPrCp) → Li + iPrCp", "what": "Loss of iPrCp from (isopropylcyclopentadienyl)lithium as a radical, in the gas", "ligands": {"iPrCp": "isopropylcyclopentadienyl"}, "about": "Each species is calculated as one uncharged molecule in vacuum, in its lowest form found, whatever its form in a real solid, liquid or vapour. Molecules are chosen to fill series, and some have never been made.", "series": ["Loss of iPrCp from M(iPrCp) as a radical, in the gas", "Loss of X from LiX as a radical, in the gas"], "method": {"program": "The DFT code, in Gaussian basis sets, with all electrons and scalar relativity (X2C).", "structures": "Shapes, conformers and spins were searched with the learned potential OrbMol-v2. The lowest few of each spin were then relaxed in PBE0-D3(BJ), which also gave the harmonic vibrations. That used x2c-TZVPPall on C and H, and the energies' basis on other atoms.", "energies": "Single points on those structures, each with a search for lower electronic states, in x2c-TZVPPall (quadruple zeta from K on) with added diffuse functions, and with no counterpoise correction. Open shells are unrestricted, and so is a singlet where that lowers it. Each species has the spin that is lowest in ωB97M-V, which is the main method. ωB97M(2) is a double hybrid.", "CCSD(T)": "On restricted Hartree–Fock orbitals, in x2c-TZVPPall, plus MP2's change on going to x2c-QZVPPall with added diffuse functions. Hf to Hg instead have cc-pwCVTZ-PP and cc-pwCVQZ-PP, with core potentials. The valence is correlated, with any shells just under it, and the rest is frozen. It isn't extrapolated to a complete basis.", "thermal_terms": "An ideal gas at 1 bar, of rigid rotors with PBE0-D3(BJ)'s unscaled harmonic vibrations. The entropy of modes under about 100 cm⁻¹ is damped by Grimme's formula. Only one conformer counts, so entropies and free energies of floppy molecules are rough. All the methods share these terms, and the spin–orbit shift.", "charges_and_bond_orders": "Intrinsic charges and spin populations come from the DFT code's own form of intrinsic atomic orbitals, and bond orders are Wiberg–Mayer indices in similar orbitals.", "spin_orbit_coupling": "Only degenerate radicals' first-order lowering is counted, from their PBE0 orbitals, or for a free atom from the DFT code's built-in PBE atom."}, "check_against_measurements": "This reaction counts as unchecked, as the check had too few cases like it. On 36 measured main-group bond enthalpies (nearly all to H, halogens or alkyls, and none of them to Ga or In), ωB97M-V is off by a mean of 10 kJ/mol (3.1%), and passes the marks that were set beforehand.", "check_of_the_search": "Of 139 random reactions that were searched again, with 2.5 times the effort and other random starts, 0 of 263 species and 2 of 32 saddles came out over 4 kJ/mol lower. The largest fall in a barrier was 41 kJ/mol (13%). The reaction enthalpies moved by a mean of 0.1 kJ/mol (0.04%). That leaves out 1 whose repeat hadn't ended.", "products_less_reactants": {"enthalpy_at_298_K_kJ_per_mol": {"ωB97M-V": 350.3, "PBE0-D3(BJ)": 332.6, "r²SCAN-D4": 326.1, "ωB97M(2)": 346.5, "CCSD(T)": 347.7}, "agreement": "The 5 values agree on its sign. They span 24 kJ/mol, or 7% of ωB97M-V's.", "its_parts_kJ_per_mol": {"ωB97M-V electronic energy": 358.1, "spin–orbit shift": 0.0, "PBE0-D3(BJ) zero-point energy": -12.9, "heating to 298 K": 5.0}, "PBE0-D3(BJ)_entropy_at_298_K_J_per_mol_K": 136, "ωB97M-V_Gibbs_energy_at_1_bar_kJ_per_mol": {"298 K": 310, "500 K": 282, "700 K": 254}, "D3(BJ)_dispersion's_part_of_PBE0's_value_kJ_per_mol": 3.5}, "the_broken_bond_in_PBE0-D3(BJ)": {"ligand": "iPrCp", "binds": "by 5 of its 5 possible donor atoms", "distances_Å": {"Li–C": [2.078, 2.078, 2.082, 2.083, 2.098]}, "sum_of_those_bonds'_orders": 0.25, "ligand's_intrinsic_charge_e": -0.93, "ligand's_Bader_charge_e": -0.87, "electronic_energy_to_part_the_unrelaxed_fragments_kJ_per_mol": 359, "their_relaxation_afterwards_kJ_per_mol": {"the rest": 0, "the ligand": -19}}, "ceilings_on_the_rate": {"method": "A rough ceiling, as no path was searched: the equilibrium constant, times the rate at which the two products would rejoin if every collision of hard spheres 5 Å across did so, and at most kT/h. A barrier to rejoining, a change of spin or the need to line up makes the real rate lower, perhaps by powers of ten. It's the forward rate alone, in the high-pressure limit, so a small molecule at a reactor's pressure can be far slower, and a surface far faster. The rates aren't checked against measurements, and an error of 10 kJ/mol changes one 8-fold at 300 °C. The methods share their entropies, whose error can be tenfold too, and isn't in the spread.", "200 °C": {"log10_of_the_rate_per_s": {"ωB97M-V": -21.3, "PBE0-D3(BJ)": -19.4, "r²SCAN-D4": -18.7, "ωB97M(2)": -20.9, "CCSD(T)": -21.1}, "spread_across_methods_in_powers_of_ten": 2.7, "in_ωB97M-V": {"set_by": "the products' parting", "ΔH_kJ_per_mol": 352, "log10_of_the_prefactor_of_exp(−ΔH/RT)_per_s": 17.5}}, "300 °C": {"log10_of_the_rate_per_s": {"ωB97M-V": -14.6, "PBE0-D3(BJ)": -13.0, "r²SCAN-D4": -12.4, "ωB97M(2)": -14.3, "CCSD(T)": -14.4}, "spread_across_methods_in_powers_of_ten": 2.2, "in_ωB97M-V": {"set_by": "the products' parting", "ΔH_kJ_per_mol": 352, "log10_of_the_prefactor_of_exp(−ΔH/RT)_per_s": 17.5}}, "400 °C": {"log10_of_the_rate_per_s": {"ωB97M-V": -9.9, "PBE0-D3(BJ)": -8.5, "r²SCAN-D4": -8.0, "ωB97M(2)": -9.6, "CCSD(T)": -9.7}, "spread_across_methods_in_powers_of_ten": 1.9, "in_ωB97M-V": {"set_by": "the products' parting", "ΔH_kJ_per_mol": 352, "log10_of_the_prefactor_of_exp(−ΔH/RT)_per_s": 17.4}}}, "species": [{"species": "Li(iPrCp)", "name": "(isopropylcyclopentadienyl)lithium", "formula": "C8H11Li", "spin": "singlet", "starts_relaxed": {"by the learned potential": 32, "by DFT, until clearly higher": 2}, "in_PBE0-D3(BJ)": {"bonds_to_the_centre": [{"ligand": "iPrCp", "count": 1, "binds": "by 5 of its 5 possible donor atoms", "distances_Å": {"Li–C": [2.078, 2.078, 2.082, 2.083, 2.098]}, "sum_of_those_bonds'_orders": 0.25, "ligand's_intrinsic_charge_e": -0.93}], "centre's_charge_e": {"intrinsic": 0.93, "Bader": 0.87}, "dipole_moment_D": 3.64, "highest_filled_level_eV": -5.78, "orbital_gap_eV": 5.01, "zero_point_energy_kJ_per_mol": 443.9, "entropy_at_298_K_J_per_mol_K": 379, "strongest_harmonic_infrared_bands_[cm⁻¹,km/mol]": [[779, 148], [844, 39], [3032, 52], [3104, 49], [3115, 67]], "atoms_Å": "Li 0.000 0.000 0.000; C 1.708 0.903 -0.778; C 1.716 1.030 0.629; C 1.823 2.317 1.395; C 3.239 2.512 1.934; C 0.806 2.416 2.526; C 1.702 -0.280 1.166; C 1.692 -1.202 0.095; C 1.693 -0.471 -1.110; H 1.736 1.728 -1.479; H 1.622 3.131 0.689; H 3.485 1.725 2.651; H 3.972 2.464 1.128; H 3.342 3.476 2.439; H 0.948 1.609 3.248; H 0.905 3.362 3.065; H -0.218 2.351 2.150; H 1.725 -0.536 2.216; H 1.696 -2.279 0.186; H 1.699 -0.885 -2.107"}}, {"species": "Li", "name": "lithium atom", "formula": "Li", "spin": "doublet", "⟨S²⟩_in_ωB97M-V": 0.75, "in_PBE0-D3(BJ)": {"centre's_intrinsic_spin_population": 1.0, "dipole_moment_D": 0.0, "highest_filled_level_eV": -3.81, "orbital_gap_eV": 3.04, "zero_point_energy_kJ_per_mol": 0.0, "entropy_at_298_K_J_per_mol_K": 139, "atoms_Å": "Li 0.000 0.000 0.000"}}, {"species": "iPrCp", "name": "isopropylcyclopentadienyl radical", "formula": "C8H11", "smiles": "CC(C)C1=CC=C[CH]1", "spin": "doublet", "⟨S²⟩_in_ωB97M-V": 0.766}], "run_times": ["search over shapes, conformers and spins, with the learned potential OrbMol-v2, 2 runs (19 to 20 atoms): 40 to 95 s each on 4 vCPUs (AMD EPYC).", "PBE0-D3(BJ) relaxations and vibrations, in the DFT code, 2 runs (19 to 20 atoms): 66 to 194 s each on 8 vCPUs (AMD EPYC).", "single points in four functionals, with PBE0's charges and bond orders, in the DFT code, 2 runs (19 to 20 atoms): 61 to 126 s each on 8 vCPUs (AMD EPYC).", "PBE0-D3(BJ) relaxations and vibrations, in the DFT code (1 atoms): 8 s on 4 vCPUs (AMD EPYC).", "single points in four functionals, with PBE0's charges and bond orders, in the DFT code (1 atoms): 13 s on 4 vCPUs (AMD EPYC).", "CCSD(T) in a triple-zeta basis, and MP2 in a quadruple-zeta one, in the DFT code (20 atoms): 354 s on 16 vCPUs (AMD EPYC).", "CCSD(T) in a triple-zeta basis, and MP2 in a quadruple-zeta one, in the DFT code (1 atoms): 5 s on 4 vCPUs (AMD EPYC).", "CCSD(T) in a triple-zeta basis, and MP2 in a quadruple-zeta one, in the DFT code, in which at least one calculation stopped for want of memory (19 atoms): 153 s on 16 vCPUs (AMD EPYC).", "CCSD(T) in a triple-zeta basis, and MP2 in a quadruple-zeta one, in the DFT code (19 atoms): 523 s on 32 vCPUs (AMD EPYC).", "PBE0-D3(BJ) single points of the two unrelaxed fragments, in the DFT code (19 atoms): 25 s on 4 vCPUs (AMD EPYC)."]}